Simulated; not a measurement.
{"formula": "Ti6Sn2O", "space_group": "P-3m1", "property": "dilute substitutional solute", "of": {"solute": "Ag"}, "method": {"name": "r²SCAN supercell, relaxed in a fixed cell and corrected for its strain", "program": "dft", "known_error": "In pure non-magnetic metals, plain r²SCAN missed 22 measured heats of solution by 0.13 eV on average and up to 0.5, 32 changes of volume by 0.6 Å³ and up to 3.8, with transition metals' the worst, and 18 bindings with a vacancy by 0.07 eV and up to 0.2, and all three heats at saturation were 0.3 to 0.7 eV too high; no compound was checked; no magnet was checked in this functional."}, "notes": ["One atom of Ag took the place of one of Sn or Ti or O in an antiferromagnetic supercell of 54 atoms that repeats every 9.6 Å, and the atoms were relaxed in the fixed cell. Each of three unlike sites was calculated.", "The values leave out spin–orbit coupling."], "caution": "Some of these results are doubtful; see the notes after them.", "values": {"replaces": "Sn", "heat_of_solution_from_its_element_eV": 0.44, "chemical_potential_of_the_replaced_atom_for_that_heat_from_its_element_eV": -1.06, "heat_of_solution_at_saturation_eV": 0.46, "change_of_volume_Å3_per_solute_atom": -3.3}, "structure": {"cell": {"a": 5.91, "c": 4.783}, "sites": [["Ti", "6i", 0.1644, 0.8356, 0.2615], ["Sn", "2d", "1/3", "2/3", 0.7562], ["O", "1a", 0, 0, 0]], "relaxed_in": "r²SCAN", "starting_structure": "a guess, made by putting other elements into another crystal's structure, and relaxing or resizing it with learned potentials"}, "ground_state": {"method": "r²SCAN", "program": "dft", "energy_above_hull_meV_per_atom": 0, "magnetic_order": "antiferromagnetic", "kind_of_order_is_decided_in_this_method": false}, "notes_on_the_results": {"notes": ["Its heat of solution on Sn is 0.44 eV, counted from fcc Ag (space group Fm-3m). That is for the growth of the host that favours the solute most, with a chemical potential, counted from the element at 0 K, of −1.06 eV for Sn, in equilibrium with solid Ti₃O from the Materials Project and solid Ti₃Sn from the Materials Project. The heat would be 0.80 eV on Ti and 3.80 eV on O, in the growth that favours each. So those differences needn't be site preferences. The Ag prefers the site of Sn to that of Ti by 0.70 eV where the host is grown poorest in Sn, the site of Ti to that of Sn by 0.36 eV where it is poorest in Ti, and the site of Sn to that of Ti by 0.61 eV where it is poorest in O. At saturation the heat on Sn is 0.46 eV, with chemical potentials, counted from the elements at 0 K, of −0.04 eV for Ag and −1.09 eV for Sn, in equilibrium with solid TiAg from the Materials Project, solid Ti₃O from the Materials Project and solid Ti₃Sn from the Materials Project. The higher the heat at saturation, the less dissolves.", "With the Ag on Sn, relaxing moves the nearest atoms: 12 Ti by 0.01 Å inwards. The Ag stays on the site, and as nearest neighbours has 12 Ti at 2.92 to 2.96 Å. By the cell's stress and the host's bulk modulus, each atom of Ag would shrink the crystal by 3.3 Å³, or 21% of a mean atom's volume. The Ag itself has next to no moment. The cell has a net moment of 1.12 μB.", "On Ti the Ag would change the volume by +3.0 Å³, and has 1 O at 2.59 Å, 4 Sn at 2.82 to 2.99 Å and 6 Ti at 2.84 to 3.04 Å.", "With the Ag on O, a check fails. It changes the moments of atoms over 5.7 Å away by up to 0.5 μB, so the supercell has left the crystal's magnetic state. That bears only on a much dearer site's figure.", "No site between the atoms was calculated. Each cell was relaxed again after the Ag had been pushed 0.3 Å off its place, so that no symmetry could hold it. That lowered the cell's energy by 0.55 eV for the lone Ag on O, and the results above are for that form. A lower form may still have been missed. Zero-point motion and the entropy of vibrations are left out.", "The remaining notes are on the crystal's structure and ground state.", "The magnetic order is undecided, since the lowest states are too close to rank with confidence. Only some starts reach its moments, and DFT often gives such a metal moments that the real one lacks, so this one's may not be real."]}, "run_times": {"this_property": ["Choice of a supercell: 2 s on 16 vCPUs (AMD EPYC).", "r²SCAN single point, 15 runs (spin-polarised): from 25 s (54 atoms, 3×3×3 k-mesh) to 16 min (54 atoms, 192 k-points) on 16 vCPUs, summing to 55 min.", "r²SCAN relaxation in a fixed cell, 10 runs (54 atoms, 3×3×3 k-mesh, spin-polarised): from 60 s (5 steps) to 27 min (11 steps) on 16 vCPUs, summing to 60 min.", "Together these used 31 vCPU-hours.", "Its runs, timed or not, include those on the perfect crystal, but not any shared ones behind its elements' energies and its competing phases."]}}